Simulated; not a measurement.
{"formula": "Mg2SnGeN4", "space_group": "Pmn2_1", "property": "electric field gradients and quadrupole couplings", "method": {"name": "r²SCAN", "program": "dft", "known_error": "In our tests on 74 crystals, 83 quadrupole couplings of various elements lay typically 10% from the measured ones, and within 25% four times in five, though small ones can be far off."}, "notes": ["The gradients are for atoms at rest. Vzz is the tensor's principal value of largest size. A coupling is the size of eQVzz/h, for the isotope's tabulated quadrupole moment Q (Stone, IAEA, INDC(NDS)-0833, 2021). A site's number counts its element's sites in the structure's order.", "Spin–orbit coupling is left out, which can move the gradients at and beside Sn. In our tests it moved some heavy elements' by next to nothing, and Bi's in Bi₂Se₃ by over half.", "The remaining notes are on the crystal's structure and ground state.", "The gap in r²SCAN is typically 20 to 30% too narrow, by our tests."], "caution": "Some of these results are doubtful; see the notes after them.", "values": {"sites": {"Mg": {"Vzz_1e21_V_per_m2": -0.86, "asymmetry": 0.5, "isotope": "25Mg", "quadrupole_coupling_size_MHz": 4.15, "highest_NQR_line_MHz": 1.19}, "Sn": {"Vzz_1e21_V_per_m2": 4.16, "asymmetry": 0.3}, "Ge": {"Vzz_1e21_V_per_m2": 0.98, "asymmetry": 0.95, "isotope": "73Ge", "quadrupole_coupling_size_MHz": 4.66, "highest_NQR_line_MHz": 0.716}, "N1": {"Vzz_1e21_V_per_m2": -5.59, "asymmetry": 0.71, "Vzz_axis": "along a", "isotope": "14N", "quadrupole_coupling_size_MHz": 2.76, "highest_NQR_line_MHz": 2.57}, "N2": {"Vzz_1e21_V_per_m2": -5.44, "asymmetry": 0.79, "Vzz_axis": "along a", "isotope": "14N", "quadrupole_coupling_size_MHz": 2.69, "highest_NQR_line_MHz": 2.55}, "N3": {"Vzz_1e21_V_per_m2": 5.2, "asymmetry": 0.88, "Vzz_axis": "along a", "isotope": "14N", "quadrupole_coupling_size_MHz": 2.57, "highest_NQR_line_MHz": 2.49}}}, "structure": {"cell": {"a": 6.532, "b": 5.856, "c": 5.329}, "sites": [["Mg", "4b", 0.249, 0.1658, 0], ["Sn", "2a", 0, 0.3461, 0.4961], ["Ge", "2a", 0, 0.6665, 0.9935], ["N", "2a", 0, 0.364, 0.1067], ["N", "2a", 0, 0.6693, 0.6445], ["N", "4b", 0.2337, 0.824, 0.1064]], "relaxed_in": "r²SCAN", "starting_structure": "a calculated one from the Alexandria database"}, "ground_state": {"method": "r²SCAN", "program": "dft", "energy_above_hull_meV_per_atom": 19, "magnetic_order": "none"}, "notes_on_the_results": {"notes": ["By Löwdin's projections, N1's p orbital along the axis of Vzz holds 1.73 electrons, and the two across it 1.46 each on average; N2's p orbital along the axis of Vzz holds 1.74 electrons, and the two across it 1.46 each on average; N3's p orbital along the axis of Vzz holds 1.35 electrons, and the two across it 1.64 each on average. These counts move charge from anions to cations, so they compare only between sites with like neighbours, and to about 0.03 electron. They can explain a change of tens of percent in a gradient, but no smaller one.", "Where the asymmetry is near 1, Vzz's sign and axis say little."]}, "run_times": {"this_property": ["r²SCAN single point with electric field gradients (16 atoms, 200 k-points): 25 s on 4 vCPUs (Intel Xeon).", "r²SCAN single point (16 atoms, 200 k-points): 36 s on 4 vCPUs (Intel Xeon).", "Together these used 4.1 vCPU-minutes."]}}